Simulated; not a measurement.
{"formula": "CsLiThBr6", "space_group": "P-31c", "property": "orbital make-up of the electronic states", "method": {"name": "r²SCAN+rVV10, with Löwdin's projections of the states", "program": "our DFT code", "known_error": "In our tests on 61 crystals, our DFT code and VASP agreed within 0.05 eV on a centre and 1 point on a share nine times in ten, but another choice of orbitals often changes a share by 10 to 60% of itself, and typically moves a centre by 0.1 eV, or by 0.3 for an early metal's d and 0.7 for a metal's p."}, "notes": ["Our DFT code projects the states on free atoms' orbitals, made orthogonal by Löwdin's method, and our own script averages over energy, so counts and shares are approximate.", "A shell's centre is the mean energy of the middle 80% of its filled states, over all its element's atoms, and its marks are the means around their 10% and 90% points. Its count includes its share of the bonds, so a formally empty shell has one too.", "Energies are from the valence-band top, and states are counted down to −12 eV, or −17 for Cs 5p, Th 6d and Br 4p. A shell may have gaps between its marks, so its centre is a mean and needn't be a level. Weight in a distant band can pull a mark far out, and the centre too.", "The shares of the highest filled and the lowest empty state are means over any states that are degenerate with them. Those within 0.3 eV can differ, since a flatter band nearby can outweigh that state.", "In reality the 5f states of Th are much changed by spin–orbit coupling and by correlation, which are left out, so their figures are only a rough guide.", "The rest of the states lies in shells that aren't named, such as most elements' outer s, or in no orbital, as between the atoms. Most metals' empty p shells aren't projected on, so their neighbours' counts and shares take in part of that weight.", "The empty d shell of Cs isn't projected on, so the other atoms' shares take in part of that weight.", "The d shell of Th is wide enough to take in part of the neighbours' states, so its weight in the filled states can be too high.", "The f shell of Th is empty in the free atom, so its count is mixed in from other states, and its weight in the filled states depends much on the projection.", "r²SCAN puts the empty f levels of Th too low, so their share of the lowest empty states can be too high.", "These states are calculated without spin–orbit coupling, which would split Br 4p, Cs 5p, Th 5f and Th 6d.", "The remaining notes are on the crystal's structure and ground state.", "The gap of a halide in r²SCAN+rVV10 is typically 25 to 35% too narrow, by our tests.", "With spin–orbit coupling a gap in r²SCAN+rVV10 is usually too narrow, so it needn't be nearer the real one than the gap without."], "values": {"filled_shells": {"Cs 5p": {"electrons_per_atom": 6.0, "centre_eV": -6.23, "lower_mark_eV": -6.2, "upper_mark_eV": -6.2}, "Th 6d": {"electrons_per_atom": 2.1, "centre_eV": null, "lower_mark_eV": null, "upper_mark_eV": -0.9}, "Th 5f": {"electrons_per_atom": 0.6, "centre_eV": -0.57, "lower_mark_eV": -1.2, "upper_mark_eV": -0.2}, "Br 4p": {"electrons_per_atom": 5.5, "centre_eV": -0.91, "lower_mark_eV": -2.0, "upper_mark_eV": -0.1}}, "shares_within_0.3_eV_of_the_valence_band_top_percent": {"Br 4p": 97, "Th 5f": 1, "the rest": 1}, "shares_within_0.3_eV_of_the_conduction_band_bottom_percent": {"Th 5f": 94, "Br 4p": 3, "Th 6d": 1, "the rest": 2}, "shares_of_the_highest_filled_state_percent": {"Br 4p": 98, "Th 5f": 1, "the rest": 1}, "shares_of_the_lowest_empty_state_percent": {"Th 5f": 98, "the rest": 1}}, "structure": {"cell": {"a": 7.158, "c": 16.175}, "sites": [["Cs", "2b", 0, 0, 0], ["Li", "2c", "1/3", "2/3", 0.25], ["Th", "2d", "2/3", "1/3", 0.25], ["Br", "12i", 0.0098, 0.3706, 0.1497]], "relaxed_in": "r²SCAN+rVV10", "starting_structure": "a calculated one from the Alexandria database"}, "ground_state": {"method": "r²SCAN+rVV10", "program": "our DFT code", "energy_above_hull_meV_per_atom": 54, "magnetic_order": "none"}, "notes_on_the_results": {"notes": ["Part of Th 6d lies far down, among the s bands, which pull its lower mark down to −13.1 eV, and can pull its centre too, which comes out at −2.91 eV, so neither is given as a value.", "The highest energy at which Cs 5p holds most of the states is −6.20 eV, and the next band begins 4.00 eV above that."]}, "run_times": {"this_property": ["Our DFT code, r²SCAN+rVV10 single point with density of states (18 atoms, 48 k-points, 324-point k-mesh for the density of states): 47 s on 16 vCPUs (Intel Xeon)."]}}